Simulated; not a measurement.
{"formula": "Ba3NiTa2O9", "space_group": "P-3m1", "property": "the electronic and static permittivities, Born charges and optical vibrations at Γ", "method": {"name": "the dielectric response, starting from the crystal as relaxed in HSEsol", "program": "our DFT code", "run_in": "HSEsol", "as_run": ["Our DFT code calculated the response to a field and the vibrations at Γ by perturbation theory in HSEsol, for the relaxed crystal, in its magnetic order and averaged over that order's domains. The force constants come from a coarser k-mesh than usual, on which soft polar vibrations come out too soft."], "by_quantity": ["birefringence: HSEsol, of the electrons alone, at long wavelengths; in size", "refractive index: HSEsol, of the electrons alone, at long wavelengths"], "in_general": "Perturbation theory gives the electronic permittivity and, except in most magnets, the Born charges. Where it can't take the ground state's functional, another stands in. Harmonic vibrations give the ions' part. Against measurements, r²SCAN's electronic permittivity was typically 5% off (HSE06's 2%), at worst 31% high or 66% low, and the top frequency 3%. Across 120 crystals, r²SCAN's static permittivity was typically 4% off below 20, and 21% above. Our DFT code gives the electrons' response and force constants. A repeat uses VASP. Our own scripts take slopes where runs give only forces or Berry phases, impose symmetry and sum rules, find the modes, and apply Gonze and Lee's formulas."}, "notes": ["Our DFT code calculated the response to a field and the vibrations at Γ by perturbation theory in HSEsol, for the relaxed crystal, in its magnetic order and averaged over that order's domains. The force constants come from a coarser k-mesh than usual, on which soft polar vibrations come out too soft."], "structure": {"cell": {"a": 5.7, "c": 7.015}, "sites": [["Ba", "1a", 0, 0, 0], ["Ba", "2d", "1/3", "2/3", 0.3391], ["Ni", "1b", 0, 0, 0.5], ["Ta", "2d", "1/3", "2/3", 0.8229], ["O", "3e", 0.5, 0, 0], ["O", "6i", 0.1709, 0.8291, 0.6744]], "relaxed_in": "HSEsol", "starting_structure": "a measured one from the Crystallography Open Database"}, "values": {"electronic_permittivity": 4.41, "static_permittivity": 24.0, "refractive_index": 2.1, "birefringence": 0.012, "lowest_optical_vibration_at_Γ_in_cm⁻¹": 100, "highest_vibration_at_Γ_without_the_longitudinal_shift_in_cm⁻¹": 847, "highest_vibration_at_Γ_with_the_longitudinal_shift_in_cm⁻¹": 848}, "notes_on_the_results": {"notes": ["Electronic permittivity ε∞, with the ions held: 4.43 in the plane of a and b and 4.38 along c, with a mean of 4.41. Well below the gap and above the vibrations, the mean gives a refractive index of 2.100, and the birefringence is 0.012, with the lower index for a field along c.", "Born charges in e, as means over directions: Ba1 +2.78 (principal values +2.43, +2.96 and +2.96), Ba2 +2.81, Ni +2.48, Ta +6.64, O1 −2.94 (principal values −5.04, −1.92 and −1.87), O2 −2.56 (principal values −3.87, −1.91 and −1.89).", "Static permittivity, with the ions free and the cell held: 25.3 in the plane of a and b and 21.3 along c, with a mean of 24.0. Of the 19.6 that the ions add to the mean, 5.77 comes from the vibration at 247 cm⁻¹ (kinetic energy 59% O and 39% Ni), 3.25 from that at 232 cm⁻¹ (42% O, 29% Ni and 27% Ta) and 2.70 from that at 290 cm⁻¹ (69% O and 27% Ta). The lowest vibration that adds 0.1 or more is at 100 cm⁻¹ (90% Ba), and adds 0.12. The polar vibrations' mean frequency, weighted by what each adds and taken over inverse squares, is 201 cm⁻¹.", "Optical vibrations at Γ, without the longitudinal shift, run from 100 to 847 cm⁻¹, and number 42. The lowest one's kinetic energy is 90% Ba, and the highest one's 100% O. With the field that a long polar wave brings, the highest frequency in any direction is 848 cm⁻¹."]}, "run_times": {"this_calculation": ["Our DFT code, HSEsol DFPT Γ-point phonons with their ground state (30 atoms, 12 k-points, spin-polarised): 1.9 h on 32 vCPUs (AMD EPYC).", "Our DFT code, HSEsol single point (30 atoms, 8 k-points, spin-polarised): 3.0 min on 16 vCPUs (AMD EPYC).", "Our DFT code, HSEsol DFPT permittivity and Born charges with their ground state, 2 runs (30 atoms, spin-polarised): 15 min (8 k-points) and 21 min (24 k-points) on 32 vCPUs.", "Together these used 80 vCPU-hours."]}}